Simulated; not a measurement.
{"formula": "Pd3Pt2Ag", "space_group": "P4/mmm", "property": "plasma frequency and Fermi velocity", "method": {"name": "r²SCAN", "program": "The DFT code and BoltzTraP2 26.3.1", "known_error": "In our tests on 28 metals, its plasma frequencies missed the measured ones by 13% in the median and were mostly too high, most of all in the magnets Fe and FeSn, at 1.7 and 2.6 times the measured."}, "notes": ["BoltzTraP2 interpolated the bands from 1368 irreducible k-points. The sums over the Fermi surface are at 300 K, without spin–orbit coupling. The plasma frequency is Drude's, unscreened. All electrons are taken to have one mean free path λ, which isn't calculated. Correlations that make electrons heavier are left out.", "These are the figures of the magnetic order that is given, and can change much with that order."], "caution": "The crystal's structure or ground state is in some doubt; see the notes after the results.", "values": {"plasma_frequency_eV": 5.67, "rms_fermi_velocity_1e5_m_per_s": 3.95, "resistivity_times_mean_free_path_1e-16_ohm_m2": 7.83, "lowest_plasma_frequency_eV": 4.71, "highest_plasma_frequency_eV": 6.09, "resistivity_times_mean_free_path_along_best_axis_1e-16_ohm_m2": 6.63, "resistivity_times_mean_free_path_along_worst_axis_1e-16_ohm_m2": 12.2, "spin_polarisation_of_current_percent": 9}, "structure": {"cell": {"a": 2.774, "c": 11.987}, "sites": [["Pd", "1a", 0, 0, 0], ["Pd", "2g", 0, 0, 0.3276], ["Pt", "2h", 0.5, 0.5, 0.1632], ["Ag", "1d", 0.5, 0.5, 0.5]], "relaxed_in": "r²SCAN", "starting_structure": "a calculated one from the Alexandria database"}, "ground_state": {"method": "r²SCAN", "program": "dft", "energy_above_hull_meV_per_atom": 20, "magnetic_order": "ferromagnetic", "kind_of_order_is_decided_in_this_method": false}, "notes_on_the_results": {"notes": ["The plasma frequency is 6.09 eV in the ab plane and 4.71 along c, with a root mean square of 5.67.", "The resistivity times λ is 6.63 × 10⁻¹⁶ Ω m² in the ab plane and 12.2 along c, with a harmonic mean of 7.83.", "The mean plasma frequency is 4.18 eV for the majority spin and 3.83 eV for the minority spin, which add in squares. In these sums the two spins have 0.57 and 0.65 states per eV and atom, with root-mean-square velocities of 4.26 and 3.65 × 10⁵ m/s. With one relaxation time, the current's spin polarisation is 9%, in favour of the majority spin.", "The remaining notes are on the crystal's structure and ground state.", "The magnetic order is undecided, since the lowest states are too close to rank with confidence. DFT often gives a metal weak moments that the real one lacks, so this one's may not be real.", "Spin–orbit coupling takes the ground state's largest spin moment from 0.42 to 0.13 μB."]}, "run_times": {"this_property": ["r²SCAN single point with band energies, 9 runs (6 atoms, 1,296 k-points, spin-polarised): from 14 s (bands at 98 k-points) to 21 s (bands at 320 k-points) on 16 vCPUs (AMD EPYC), summing to 2.6 min.", "BoltzTraP2, band interpolation and Boltzmann transport, 4 runs (6 atoms, 28 bands): from 33 s (98 irreducible k-points) to 89 s (1,368 irreducible k-points) on 4 vCPUs (AMD EPYC), summing to 4.0 min.", "Together these used 58 vCPU-minutes."]}}